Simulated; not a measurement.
{"formula": "Sc4Pt2Sn", "space_group": "P6_3/mmc", "property": "orbital make-up of the electronic states", "method": {"name": "r²SCAN, with Löwdin's projections of the states", "program": "our DFT code", "known_error": "In our tests on 61 crystals, our DFT code and VASP agreed within 0.05 eV on a centre and 1 point on a share nine times in ten, but another choice of orbitals often changes a share by 10 to 60% of itself, and typically moves a centre by 0.1 eV, or by 0.3 for an early metal's d and 0.7 for a metal's p."}, "notes": ["Our DFT code projects the states on free atoms' orbitals, made orthogonal by Löwdin's method, and our own script averages over energy, so counts and shares are approximate.", "A shell's centre is the mean energy of the middle 80% of its filled states, over all its element's atoms, and its marks are the means around their 10% and 90% points. Its count includes its share of the bonds, so a formally empty shell has one too.", "Energies are from the Fermi level, and states are counted down to −12 eV, or −17 for Sc 3d, Sn 5s and Sn 5p. A shell may have gaps between its marks, so its centre is a mean and needn't be a level. Weight in a distant band can pull a mark far out, and the centre too.", "Densities of states are of both spins, and are converged to about 5%, except beside narrow peaks and in dips. Those at the Fermi level are averaged over about 0.1 eV, so beside a steep edge they take in its tail.", "The rest of the states lies in shells that aren't named, such as most elements' outer s, or in no orbital, as between the atoms. Most metals' empty p shells aren't projected on, so their neighbours' counts and shares take in part of that weight.", "The d shell of Sc is wide enough to take in part of the neighbours' states, so its weight in the filled states and at the Fermi level can be too high.", "These states are calculated without spin–orbit coupling, which would split Pt 5d and Sn 5p."], "structure": {"cell": {"a": 4.763, "c": 14.428}, "sites": [["Sc", "2a", 0, 0, 0], ["Sc", "2c", "1/3", "2/3", 0.25], ["Sc", "4f", "1/3", "2/3", 0.6269], ["Pt", "4f", "1/3", "2/3", 0.0582], ["Sn", "2b", 0, 0, 0.25]], "relaxed_in": "r²SCAN", "starting_structure": "a calculated one from the Alexandria database"}, "values": {"filled_shells": {"Sc 3d": {"electrons_per_atom": 1.8, "centre_eV": -2.28, "lower_mark_eV": -4.9, "upper_mark_eV": -0.3}, "Pt 5d": {"electrons_per_atom": 9.0, "centre_eV": -3.78, "lower_mark_eV": -4.7, "upper_mark_eV": -2.6}, "Sn 5s": {"electrons_per_atom": 1.4, "centre_eV": -8.03, "lower_mark_eV": -8.7, "upper_mark_eV": -5.0}, "Sn 5p": {"electrons_per_atom": 3.3, "centre_eV": -2.73, "lower_mark_eV": -4.6, "upper_mark_eV": -1.1}}, "states_at_the_fermi_level_per_eV_per_atom": 0.39, "mean_states_per_eV_per_atom_in_ranges_from_the_fermi_level": {"−1.5 to 0 eV": 0.47, "−0.3 to 0 eV": 0.48, "0 to 0.3 eV": 0.47, "0 to 1.5 eV": 1.09}, "shares_at_the_fermi_level_percent": {"Sc 3d": 61, "Pt 5d": 8, "Sn 5p": 6, "the rest": 26}, "states_at_the_fermi_level_per_eV_per_atom_of_its_element": {"Sc 3d": 0.42, "Pt 5d": 0.11, "Sn 5s": 0.007, "Sn 5p": 0.16}}, "ground_state": {"method": "r²SCAN", "program": "our DFT code", "energy_above_hull_meV_per_atom": 83, "magnetic_order": "none"}, "notes_on_the_results": {"notes": ["Within 1.5 eV of the Fermi level the density of states, per eV and atom and averaged over about 0.1 eV, is highest (2.03) at +1.45 eV. Within 1.5 eV of the Fermi level it is lowest (0.13) at −1.10 eV."]}, "run_times": {"this_property": ["Our DFT code, r²SCAN single point with density of states (14 atoms, 243 k-points, 1,280-point k-mesh for the density of states): 43 s on 16 vCPUs (Intel Xeon)."]}}